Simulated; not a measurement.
{"formula": "Pr2TiO5", "space_group": "Pnma", "property": "surface energy and band edges", "of": {"face": "(2 1 0)", "termination": "3 O, with 2 O at 0.26 Å beneath it as cut"}, "method": {"name": "r²SCAN on a slab, with HSE06 for the band edges that are marked so", "program": "our DFT code", "known_error": "In our tests on ten faces, ionisation energies were on average 0.4 eV off in HSE06 and 0.8 in r²SCAN, and up to 1.1 and 1.7 too low (MgO), and seven faces' affinities 0.3 and 0.4 eV off on average, and up to 0.9 and 1.2; the surface energy is untested."}, "notes": ["The cut breaks 10.4 Pr–O (2.39 to 2.49 Å) and 2.6 Ti–O (2.02 Å) bonds per nm², for the two new faces together.", "The band edges leave out the 4f levels of Pr, which may really lie in the gap and set the ionisation energy or the affinity.", "The slab is bare and stoichiometric. A learned potential (PET-OMat) chose its cut and starting positions, from which r²SCAN relaxed it, with its middle held. A reconstruction may have been missed.", "The remaining notes are on the crystal's structure and ground state.", "Pr is calculated as trivalent, with its 4f electrons held in the core, so their moment and levels are left out. Its PAW file is pslibrary's, regenerated with an added f projector that was set by agreement with VASP.", "Pr's filled 4f level can really lie above the anions' bands, and narrow the gap greatly.", "The gap in r²SCAN is usually too narrow, unless a real 4f level lies inside it."], "structure": {"cell": {"a": 10.866, "b": 3.878, "c": 11.531}, "sites": [["Pr", "4c", 0.1031, 0.25, 0.2186], ["Pr", "4c", 0.138, 0.25, 0.5562], ["Ti", "4c", 0.1852, 0.25, 0.8744], ["O", "4c", 0.0264, 0.25, 0.8392], ["O", "4c", 0.2229, 0.25, 0.0338], ["O", "4c", 0.2641, 0.25, 0.3772], ["O", "4c", 0.2695, 0.25, 0.7299], ["O", "4c", 0.4907, 0.25, 0.1036]], "relaxed_in": "r²SCAN", "starting_structure": "a calculated one from the Materials Project", "slab": {"atoms": 192, "thickness_A": 18.9, "surface_cell": {"a": 11.53, "b": 13.35, "gamma": 90.0}}}, "values": {"surface_energy_J_per_m2": 0.78, "ionisation_energy_eV": 6.16, "electron_affinity_eV": 2.29, "ionisation_energy_hse06_eV": 6.88, "electron_affinity_hse06_eV": 1.72, "gap_at_face_eV": 3.87, "tensile_surface_stress_averaged_over_directions_N_per_m": 1.8, "outer_atoms_move_out_from_slab_middle_A": {"O": {"least": -0.27, "greatest": 0.1}}}, "ground_state": {"method": "r²SCAN", "program": "our DFT code", "energy_above_hull_meV_per_atom": 0, "magnetic_order_without_4f_moments": "none"}, "run_times": {"this_property": ["The learned potential PET-OMat, first guess at the structure, which DFT may not use (32 atoms): 16 s on 4 vCPUs (AMD EPYC).", "The learned potential PET-OMat, screening and relaxations of candidate slabs, 4 runs: from 2.2 min (at most 128 atoms, 1 face) to 19 min (at most 128 atoms, 14 faces) on 16 vCPUs, summing to 29 min.", "Our DFT code, r²SCAN relaxation in a fixed cell, 8 runs (cell with vacuum): from 22 s (32 atoms, 10 k-points, 7 steps) to 6.2 min (192 atoms, 4 k-points, 7 steps) on 16 vCPUs, summing to 18 min.", "Our DFT code, r²SCAN single point, 6 runs: from 20 s (32 atoms, 28 k-points) to 5.0 min (128 atoms, 4 k-points, cell with vacuum) on 4 vCPUs, summing to 8.2 min.", "Our DFT code, r²SCAN single point, 9 runs (cell with vacuum): from 35 s (128 atoms, 2 k-points) to 3.1 min (192 atoms, 4 k-points) on 16 vCPUs (Intel Xeon), summing to 12 min.", "Our DFT code, r²SCAN single point with band energies, 4 runs (cell with vacuum): from 2.3 min (64 atoms, 12 k-points, bands at 21 k-points) to 8.9 min (160 atoms, 4 k-points, bands at 12 k-points) on 16 vCPUs (Intel Xeon), summing to 21 min.", "Our DFT code, r²SCAN single point with band energies, 2 runs (32 atoms, bands at 1 k-point): 27 s (12 k-points) and 36 s (24 k-points) on 4 vCPUs (Intel Xeon).", "Our DFT code, HSE06 single point with band energies (32 atoms, 12 k-points, bands at 2 k-points): 4.5 min on 16 vCPUs (Intel Xeon).", "Our DFT code, HSE06 single point, 3 runs (cell with vacuum): from 96 min (128 atoms, 2 k-points) to 2.0 h (96 atoms, 4 k-points) on 32 vCPUs (Intel Xeon), summing to 5.5 h.", "Our DFT code, HSE06 single point (32 atoms, 8 k-points, cell with vacuum): 9.8 min on 16 vCPUs (Intel Xeon).", "Together these used 203 vCPU-hours.", "These runs were for 4 cuts of its faces together."]}}